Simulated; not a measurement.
{"formula": "Y2VO4(PO4)", "space_group": "I-4m2", "property": "Seebeck coefficient against doping and temperature", "of": {"carriers": "holes"}, "method": {"name": "Boltzmann equation at a constant relaxation time, on r²SCAN's bands with spin–orbit coupling", "program": "The DFT code and BoltzTraP2 26.3.1", "known_error": "In our only tests with gaps over 1 eV in r²SCAN, on three oxides and TiCoSb, whose gaps reach 2.2 eV, it fell short of all 14 measured coefficients, typically by a third."}, "notes": ["BoltzTraP2 interpolated the bands from 73 k-points that symmetry leaves distinct, and misses further points near the edges by about 1 meV.", "Each mass is that of one parabolic band with as many holes and the same conductivity or Seebeck coefficient.", "The values without an axis are for grains of all orientations side by side.", "While one sign of carrier conducts, the coefficient depends on how the relaxation time changes with energy, and not on its length. The second set of values has scattering in proportion to the density of states, which in doped crystals missed measurements by more, nearly always falling short, and sometimes had the wrong sign.", "Doping only moves the Fermi level in the static crystal's bands, which is crude at 10²¹ per cm³. Phonon drag and polarons are left out, and whether the crystal can be so doped or so heated isn't calculated.", "The remaining notes are on the crystal's structure and ground state.", "In our tests on thirteen oxides of pentavalent V, the gap in r²SCAN was from 13% narrower than the measured one to 30% wider, and more often wider."], "caution": "Some of these results are doubtful; see the notes after them.", "values": {"net_doping_per_cm3": [1e+18, 1e+19, 1e+20, 1e+21], "seebeck_coefficient_microvolt_per_K": {"300 K": [715, 517, 321, 143], "600 K": [812, 613, 416, 226], "900 K": [867, 668, 470, 276]}, "seebeck_coefficient_with_scattering_by_density_of_states_microvolt_per_K": {"300 K": [655, 457, 262, 89], "600 K": [751, 553, 356, 171], "900 K": [817, 619, 422, 232]}, "seebeck_coefficient_by_axis_microvolt_per_K": {"a": {"300 K": [706, 508, 312, 134], "600 K": [802, 604, 407, 218], "900 K": [863, 665, 467, 274]}, "c": {"300 K": [755, 557, 360, 177], "600 K": [840, 642, 444, 248], "900 K": [876, 678, 479, 281]}}, "conductivity_over_relaxation_time_1e18_per_ohm_m_s": {"300 K": [0.0057, 0.057, 0.56, 5.3], "600 K": [0.0048, 0.048, 0.48, 4.6], "900 K": [0.0043, 0.043, 0.43, 4.2]}, "conductivity_over_relaxation_time_by_axis_1e18_per_ohm_m_s": {"a": {"300 K": [0.0069, 0.069, 0.69, 6.2], "600 K": [0.0054, 0.054, 0.54, 5.1], "900 K": [0.0047, 0.047, 0.47, 4.6]}, "c": {"300 K": [0.0031, 0.031, 0.31, 3.6], "600 K": [0.0035, 0.035, 0.35, 3.6], "900 K": [0.0035, 0.035, 0.35, 3.5]}}, "fermi_level_below_the_valence_band_top_eV": {"300 K": [-0.15, -0.09, -0.03, 0.05], "600 K": [-0.36, -0.24, -0.12, 0.01], "900 K": [-0.6, -0.42, -0.24, -0.05]}, "conductivity_mass_in_electron_masses": {"300 K": [5.0, 5.0, 5.0, 5.3], "600 K": [5.9, 5.9, 5.9, 6.2], "900 K": [6.5, 6.5, 6.6, 6.7]}, "seebeck_mass_in_electron_masses": {"300 K": [5.6, 5.6, 5.6, 5.7], "600 K": [5.9, 5.9, 5.9, 6.0], "900 K": [6.0, 6.0, 6.0, 6.0]}, "highest_power_factor_over_relaxation_time_1e10_W_per_m_K2_s": {"300 K": 11, "600 K": 23, "900 K": 32}, "doping_at_that_power_factor_per_cm3": {"300 K": 1e+21, "600 K": 1e+21, "900 K": 1e+21}, "seebeck_coefficient_at_that_power_factor_microvolt_per_K": {"300 K": 143, "600 K": 226, "900 K": 276}, "gap_of_these_bands_eV": 3.43}, "structure": {"cell": {"a": 7.03, "c": 6.154}, "sites": [["Y", "2a", 0, 0, 0], ["Y", "2c", 0, 0.5, 0.25], ["V", "2b", 0, 0, 0.5], ["P", "2d", 0, 0.5, 0.75], ["O", "8i", 0.1846, 0, 0.6786], ["O", "8i", 0.3275, 0, 0.0938]], "relaxed_in": "r²SCAN", "starting_structure": "a calculated one, made by putting other elements into a structure from the Materials Project or the Crystallography Open Database and relaxing it with the learned potential PET-OMat"}, "ground_state": {"method": "r²SCAN", "program": "dft", "energy_above_hull_meV_per_atom": 6, "magnetic_order": "none"}, "notes_on_the_results": {"notes": ["The bands have a gap of 3.43 eV, against a gap of 3.43 eV without spin–orbit coupling.", "Within 0.3 eV of their top, the valence bands have maxima at Γ (one valley), at a point near k = (0, 0, 0.38) (2 valleys, 0.19 eV lower) and at a point near k = (0, 0, 0.38) (2 valleys, 0.21 eV lower). Here k is in the reciprocal axes of the conventional cell. Valleys with a barrier of under 15 meV between them count as one.", "The highest power factor is sought among the dopings of 10¹⁷ to 10²¹ per cm³ that give the coefficient the carriers' own sign, and leave the Fermi level within 0.5 eV of the gap. At 300, 600 and 900 K it is still rising at one of those limits."]}, "run_times": {"this_property": ["r²SCAN+SOC single point with band energies, 2 runs (12 atoms, 4×4×4 k-mesh): 12 s (bands at 36 k-points) and 15 s (bands at 61 k-points) on 16 vCPUs (AMD EPYC).", "BoltzTraP2, band interpolation and Boltzmann transport (12 atoms, 18 bands, 73 irreducible k-points): 7 s on 4 vCPUs (AMD EPYC).", "BoltzTraP2, band interpolation and search for valleys (12 atoms, 18 bands, 73 irreducible k-points): 2 s on 4 vCPUs (AMD EPYC).", "Together these used 7.8 vCPU-minutes."]}}